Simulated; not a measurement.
{"formula": "Ba2PdPt4In3", "space_group": "P-4m2", "property": "optical response and colour of a metal", "method": {"name": "r²SCAN", "program": "dft", "known_error": "In our tests on 21 metals, its reflectance near 633 nm missed the measured one by 4 percentage points in the median, but by 19 to 28 in copper, TiN and AuAl₂, and in an earlier test by 38 in VN."}, "notes": ["The spectrum is that of independent particles, without local fields or spin–orbit coupling. The free electrons' damping isn't calculated, but taken as 0.1 eV. The transitions between bands are smeared by 0.1 eV, and their lifetimes, which would smooth peaks and dips, are left out.", "A reflectance is a flat surface's at normal incidence, and the colour is that of its mirror reflection in daylight. They and ε are means over polarisations. The film is free-standing and has that mean ε, and the sunlight is AM1.5G. The sphere is far smaller than the wavelength, and a value for a range is a mean over photon energy.", "The lowest plasmon is taken as the first energy at which ε₁ rises through zero with an ε₂ under 2, or under 5 if that zero is sharp. The strongest peak of energy loss can lie far higher. Over 8 eV ε₁ often grazes zero, so the plasmon can be many eV wide, and another zero could have counted. Its energy hasn't been tested against measurement."], "values": {"unscreened_plasma_energy_of_free_electrons_eV": 3.73, "least_unscreened_plasma_energy_over_polarisations_eV": 2.27, "polarisation_of_plasmon_and_onset": "across c", "lowest_plasmon_eV": 10.24, "interband_onset_eV": null, "reflectance_percent": {"450 nm": 50, "550 nm": 47, "633 nm": 54, "650 nm": 55}, "permittivity_at_633_nm": {"ε1": -4.1, "ε2": 13}, "interband_ε2": {"0.5 eV": 64, "0.75 eV": 54, "1 eV": 30, "1.25 eV": 20, "1.5 eV": 14, "2 eV": 12, "3 eV": 8.3, "5 eV": 4.8}, "plasmonic_quality_−ε1/ε2_at_633_nm": 0.32, "colour_CIELAB": {"L*": 76, "a*": 3, "b*": -1, "C*": 3}, "sunlight_absorbed_by_an_opaque_piece_percent": 40, "daylight_through_a_10_nm_film_percent": 35, "width_of_hyperbolic_range_eV": 0.0, "absorption_of_a_small_sphere_in_water_um2_per_um3": {"400 to 700 nm": 24, "700 to 1350 nm": 7.1}, "mean_interband_ε2_from_800_to_2500_nm": 35}, "structure": {"cell": {"a": 4.609, "c": 11.097}, "sites": [["Ba", "2g", 0, 0.5, 0.2445], ["Pd", "1a", 0, 0, 0], ["Pt", "1c", 0.5, 0.5, 0.5], ["Pt", "1d", 0, 0, 0.5], ["Pt", "2g", 0, 0.5, 0.8633], ["In", "1b", 0.5, 0.5, 0], ["In", "2g", 0, 0.5, 0.6234]], "relaxed_in": "r²SCAN", "starting_structure": "a calculated one from the Alexandria database"}, "ground_state": {"method": "r²SCAN", "program": "dft", "energy_above_hull_meV_per_atom": 88, "magnetic_order": "none"}, "notes_on_the_results": {"notes": ["The free electrons' plasma energy is 3.73 eV (4.3 across c and 2.3 along c). The plasmon is given for light polarised across c, where the crystal conducts best. That polarisation's ε₁ first rises through zero at 2.25 eV, but with an ε₂ of 12 that is too damped to count as a plasmon. The lowest zero that is sharp, or has little loss, is the plasmon at 10.24 eV.", "For light polarised across c, the ε₂ of the transitions between bands is already over 1 at 0.3 eV, the lowest energy that is looked at, so no onset is given. A clear window, in which it stays under 1 just above the plasmon, is looked for only where the plasmon lies under 5 eV.", "At 633 nm, depending on the polarisation, it reflects 53% across c and 56% along c, a contrast of 3 points.", "The absorption of a small sphere of it in water has no strong, clear peak between 0.5 and 5 eV, but rises to 81 μm² per μm³ by 5 eV. The sphere's plasmon needs ε₁ near −3.5 and a small ε₂.", "From 0.3 eV, the lowest energy that is looked at, to 0.74 eV, ε₁ is negative for one polarisation and positive for another, and that is the widest of several such stretches. But to count as hyperbolic it has to be larger in size than ε₂ in both, and no such range is 0.05 eV wide. Within that stretch it comes nearest at 0.52 eV, where ε is −76 + 78i across c and 39 + 64i along c."]}, "run_times": {"this_property": ["r²SCAN single point with independent-particle optics (10 atoms, 256 k-points, 128-point k-mesh for the optics, 180 bands, k·p interpolation between the k-points): 2.1 min on 4 vCPUs (AMD EPYC)."]}}